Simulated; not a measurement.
{"material": "amorphous In₂O₃", "defect": "holes trapped by the film itself, singly and as a closed-shell pair", "method": "These results are calculated by density functional theory, in the hybrid HSE06 unless a key names another functional. The film is modelled by 6 periodic cells, with no surface, which were chosen from 8 for a low energy and a wide gap. First the learned potential PET-MAD-S 1.6 quenched them from the melt at about 60 K/ps, with springs to keep hot anions from pairing. r²SCAN then aged each by keeping whichever of over 100 local disturbances lowered it, and r²SCAN+rVV10 relaxed it to zero stress. Plain r²SCAN then relaxed its atoms once more. Each site is one cell, with the deepest trap that was found in it at each charge. A pair can lie elsewhere than a single carrier, or switch several bonds, so U needn't be one trap's. Our plane-wave PAW DFT code relaxed each charge at fixed volume and spin, first in r²SCAN (500 eV) from distorted starts and from the neighbouring charges' structures, and then in HSE06 (450 eV) from the best of those, at the k-point (¼, ¼, ¼), with Γ too for the band edges. Spin–orbit coupling and zero-point motion are left out. Charged cells have Kumagai and Oba's correction, and vertical levels that of Gake et al., both in our own code, with the film's dielectric constants from perturbation theory in r²SCAN, at Γ in one to three of its cells.", "known_error": "In our tests, mostly on vacancies, H and main-group guests in oxides and nitrides, a site's thermodynamic level in HSE06 moved by 0.05 eV in VASP at the same structures (root mean square), by 0.2 in a cell four times as large, and by 0.2 with 60% more starts, which moved a mean of six sites by 0.1. Most hardly moved, and a few by 1 eV or more. Those starts moved HSE06's vertical levels by 0.4 eV, and formation energies in both HSE06 and r²SCAN by 0.2, apart from two sites in Si₃N₄. Where we compared them, HSE06's gaps of such cells lay from about 1.5 eV under measured ones (SiO₂ and AlN) to about 1 over (Nb₂O₅), so whether a level near an edge is in a real film's gap isn't settled.", "check_against_measurements": "In HSE06, eleven vertical levels in amorphous oxides were 0.9 eV from measured absorption, photoemission and detrapping energies (root mean square), which misses our bar of 0.6, though an absorption also has the attraction that these leave out. The error in a change was 1.2 eV, against 2.1 for predicting none. HSE06's thermodynamic levels in two silicate glasses failed against redox potentials in melts: under 80% of pairs were in order, and changes were worse than predicting none. A melt compensates each charge and these cells don't, and the errors follow the defect's charge, by about 1 eV for each unit.", "definitions": "A level is the Fermi level at which two relaxed charges are equal in energy, whatever barrier lies between them. A vertical level keeps the atoms of its first charge, and has no attraction between electron and hole. Each method's edges are its own highest filled and lowest empty levels of the same cell with nothing added. They can be tail states, and they and the film's own traps can lie on the miscoordinated atoms that a fast quench leaves. U is the level at which a charge gains an electron less that at which it loses one. A carrier counts as spread if under about half of it lies in a sphere of 15 atoms' volume. So small a cell can't hold a shallow, hydrogen-like state. A state with no unpaired electron is spin-restricted. Each method has its own state of each charge, which is the lowest that it found, except that one with a spread carrier has to be 0.7 eV lower to count. Charges that weren't tried can be lower, as the film itself can trap further carriers. A bond is any contact within 0.45 Å of the covalent radii's sum that no third atom bridges at over 80°. An atom's spin or share is that in its Voronoi cell.", "charges_tried": ["+2", "+1", "0"], "site": "1 of 6", "the_host_cells_atoms_by_number_of_bonds_in_r2scan": {"In": {"5": 13, "6": 28, "7": 1}, "O": {"3": 12, "4": 51}}, "structure_before_relaxing_made_from_the_r2scan_host": {"lattice_angstrom": [[11.032, 0.12, -0.12], [0.121, 11.403, -0.137], [-0.122, -0.139, 10.785]], "positions_angstrom": {"In1": [1.84, 6.7, 9.29], "In2": [9.65, 4.87, 6.31], "In3": [7.88, 2.33, 7.94], "In4": [6.54, 10.0, 7.52], "In5": [6.27, 4.1, 5.9], "In6": [9.14, 10.82, 5.7], "In7": [10.49, 5.0, 2.98], "In8": [1.48, 9.78, 8.03], "In9": [4.71, 3.44, 9.56], "In10": [9.07, 2.32, 4.21], "In11": [7.63, 8.54, 10.56], "In12": [1.3, 7.07, 5.53], "In13": [3.9, 9.38, 10.35], "In14": [7.4, 5.58, 8.67], "In15": [5.98, 8.79, 2.44], "In16": [9.4, 11.39, 9.0], "In17": [10.43, 6.89, 0.0], "In18": [6.09, 0.4, -0.04], "In19": [8.51, 10.86, 2.52], "In20": [4.2, 5.75, 4.13], "In21": [5.63, 0.68, 4.68], "In22": [3.38, 11.33, 2.55], "In23": [8.11, 2.72, 0.98], "In24": [0.84, 10.87, 4.02], "In25": [10.73, 3.53, 9.24], "In26": [0.56, 1.65, 6.93], "In27": [2.47, 4.25, 6.71], "In28": [9.64, 7.98, 3.02], "In29": [0.61, 9.61, 0.47], "In30": [5.18, 3.11, 2.17], "In31": [4.46, 6.92, 7.6], "In32": [0.08, 1.75, 1.26], "In33": [7.37, 5.61, 2.56], "In34": [3.83, 9.44, 5.34], "In35": [2.07, 2.82, 3.87], "In36": [2.38, 7.63, 2.38], "In37": [2.73, 0.99, 10.05], "In38": [7.23, 7.51, 5.22], "In39": [3.84, 1.33, 7.13], "In40": [9.63, 8.28, 7.76], "In41": [2.28, 4.39, 0.65], "In42": [5.04, 6.34, 0.45], "O43": [11.32, 8.32, 9.04], "O44": [1.25, 2.34, 10.48], "O45": [8.19, 3.18, 5.94], "O46": [7.68, 1.35, 9.94], "O47": [2.03, 0.44, 7.96], "O48": [2.35, 4.81, 4.66], "O49": [10.49, 6.82, 6.45], "O50": [4.59, 5.3, 6.25], "O51": [3.22, 8.25, 8.75], "O52": [1.77, 9.74, 2.3], "O53": [2.76, 11.08, 4.61], "O54": [3.21, 3.07, 8.21], "O55": [5.43, 2.2, 6.05], "O56": [7.74, 0.29, 7.35], "O57": [4.25, 8.27, 1.21], "O58": [9.4, 1.28, 2.34], "O59": [3.17, 7.62, 4.33], "O60": [4.07, -0.02, 0.77], "O61": [2.27, 2.23, 5.83], "O62": [5.77, 9.8, 9.49], "O63": [5.76, 6.7, 9.25], "O64": [0.51, 6.91, 3.53], "O65": [2.31, 6.27, 7.27], "O66": [6.32, 3.76, 8.32], "O67": [4.71, 1.2, 9.24], "O68": [3.56, 5.47, -0.8], "O69": [9.75, 8.83, 0.98], "O70": [7.11, 10.25, 1.09], "O71": [8.75, 7.01, 9.4], "O72": [9.45, 6.16, 1.63], "O73": [8.15, 9.0, 6.35], "O74": [1.39, 7.55, 0.58], "O75": [6.29, 4.51, 0.84], "O76": [9.89, 3.36, 0.29], "O77": [3.86, 2.96, 0.55], "O78": [7.71, 0.51, 4.41], "O79": [5.44, 8.33, 6.4], "O80": [8.49, 3.82, 2.78], "O81": [10.48, 10.32, 7.35], "O82": [6.51, 1.6, 1.68], "O83": [0.45, 3.77, 7.38], "O84": [7.8, 9.0, 3.48], "O85": [1.85, 9.01, 6.16], "O86": [5.81, 4.33, 3.77], "O87": [10.61, 3.81, 4.65], "O88": [10.48, 0.92, 5.24], "O89": [7.49, 5.86, 6.55], "O90": [0.61, 5.17, 10.15], "O91": [10.02, 1.73, 8.23], "O92": [4.06, 1.83, 3.42], "O93": [5.01, 10.98, 6.34], "O94": [8.71, 6.36, 4.12], "O95": [8.34, 9.6, 8.96], "O96": [6.86, 7.3, 1.11], "O97": [2.03, 10.34, 10.03], "O98": [5.9, 6.99, 3.65], "O99": [10.11, 9.96, 3.85], "O100": [1.35, 1.07, 2.79], "O101": [1.04, 3.75, 2.24], "O102": [5.05, 10.3, 3.54], "O103": [3.52, 5.69, 2.01], "O104": [8.98, 4.29, 8.34], "O105": [10.66, 11.5, -0.05]}}, "gap_in_hse06_ev": 2.2, "gap_in_r2scan_ev": 1.18, "levels": [{"charges": "+2/+1", "above_valence_edge_in_hse06_ev": 1.68, "below_conduction_edge_in_hse06_ev": 0.51, "above_valence_edge_in_r2scan_ev": 0.61}, {"charges": "+1/0", "above_valence_edge_in_hse06_ev": 0.72, "below_conduction_edge_in_hse06_ev": 1.47, "above_valence_edge_in_r2scan_ev": 0.05}, {"charges": "+2/0", "above_valence_edge_in_hse06_ev": 1.2, "below_conduction_edge_in_hse06_ev": 0.99, "above_valence_edge_in_r2scan_ev": 0.33}], "vertical_levels": [{"from_charge": "+1", "to_charge": "0", "above_valence_edge_in_hse06_ev": 2.19, "below_conduction_edge_in_hse06_ev": 0.0}], "u_by_charge_in_hse06_ev": {"+1": -0.96}, "states_in_hse06": [{"charge": "+2", "unpaired_electrons": 0, "carriers": "bound", "lowest_of_the_charges_tried_at_fermi_levels": "below 1.20 eV", "correction_included_in_hse06_ev": 0.39, "new_bonds_between_anions": ["O53–O61 at 1.46 Å"], "trapped_pairs": [{"what": "two holes, in a new bond", "mainly_on": [{"atom": "O53", "bonds": "O at 1.46, In at 2.18, In at 2.46 Å"}, {"atom": "O61", "bonds": "O at 1.46, In at 2.19, In at 2.29, In at 2.51 Å"}]}], "unpaired_electrons_tried_in_either_method": [0], "starts": {"HSE06": 2, "r²SCAN": 18}, "largest_force_ev_per_angstrom": 0.02, "relaxed_positions_of_atoms_that_moved_over_0.15_angstrom": {"In2": [9.46, 5.03, 6.13], "In12": [1.22, 7.27, 5.59], "In23": [8.01, 2.97, 0.73], "In24": [0.51, 11.16, 3.65], "In25": [10.8, 3.57, 9.1], "In26": [0.56, 1.49, 6.93], "In35": [2.25, 2.7, 3.66], "In39": [3.95, 1.25, 7.25], "O48": [2.58, 4.43, 4.64], "O53": [2.4, 11.42, 4.72], "O54": [3.33, 3.08, 8.01], "O58": [9.77, 1.02, 2.57], "O61": [2.26, 1.37, 5.4], "O82": [6.67, 1.62, 1.6], "O83": [0.66, 3.54, 7.28], "O85": [1.97, 9.11, 6.21], "O92": [4.17, 1.67, 3.33], "O100": [1.51, 1.1, 2.5], "O102": [4.83, 10.21, 3.62], "O104": [9.08, 4.36, 8.17]}}, {"charge": "+1", "unpaired_electrons": 1, "carriers": "bound", "correction_included_in_hse06_ev": 0.09, "atoms_with_most_spin": [{"atom": "O53", "spin": 0.72, "bonds": "In at 2.15, In at 2.29, In at 2.30 Å"}, {"atom": "O61", "spin": 0.23, "bonds": "In at 2.08, In at 2.12, In at 2.27 Å"}], "other_minima": [{"uncorrected_energy_over_this_in_hse06_ev": 0.09, "unpaired_electrons": 1}, {"uncorrected_energy_over_this_in_hse06_ev": 0.21, "unpaired_electrons": 1}, {"uncorrected_energy_over_this_in_hse06_ev": 0.26, "unpaired_electrons": 1}, {"uncorrected_energy_over_this_in_hse06_ev": 0.43, "unpaired_electrons": 1}], "unpaired_electrons_tried_in_either_method": [1], "starts": {"HSE06": 6, "r²SCAN": 8}, "largest_force_ev_per_angstrom": 0.025, "relaxed_positions_of_atoms_that_moved_over_0.15_angstrom": {"In12": [1.25, 7.21, 5.59], "In23": [8.0, 2.97, 0.76], "In24": [0.55, 11.15, 3.69], "In35": [2.21, 2.75, 3.77], "O48": [2.5, 4.62, 4.6], "O53": [2.49, 11.12, 4.61], "O58": [9.77, 1.01, 2.58], "O61": [2.26, 1.92, 5.68], "O82": [6.64, 1.63, 1.6], "O85": [1.99, 9.02, 6.28], "O92": [4.16, 1.71, 3.39], "O100": [1.51, 1.12, 2.58], "O102": [4.91, 10.24, 3.6]}}, {"charge": "0", "unpaired_electrons": 0, "lowest_of_the_charges_tried_at_fermi_levels": "above 1.20 eV", "unpaired_electrons_tried_in_either_method": [0], "starts": {"HSE06": 2, "r²SCAN": 3}, "largest_force_ev_per_angstrom": 0.041}]}